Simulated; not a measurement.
{"formula": "Zr2WMn3", "space_group": "R-3m", "property": "Bader charges", "method": {"name": "r²SCAN, with Bader's analysis of the density", "program": "our DFT code", "known_error": "In our tests on over 100 crystals, our DFT code's and VASP's mean charges of an element differed by 0.01 e in the median, and by about 0.3 e at most, in perchlorates, where our DFT code's match a calculation with all the electrons."}, "notes": ["A Bader charge is not an oxidation state: in a salt it's usually smaller, and in an alloy it also counts how the atoms share the space.", "Our own script averages the atoms' charges, and gives any maximum of the density on a bond between two like atoms of a non-metal or metalloid to those atoms.", "Electrons between the atoms, as in an electride, count as an atom's unless the density has a maximum there.", "The values leave out spin–orbit coupling.", "The remaining notes are on the crystal's structure and ground state.", "r²SCAN can give a metal moments that are too large, or that the real one lacks, and can choose the wrong order."], "structure": {"cell": {"a": 5.245, "c": 12.122}, "sites": [["Zr", "6c", 0, 0, 0.3752], ["W", "3a", 0, 0, 0], ["Mn", "9d", 0.5, 0, 0.5]], "relaxed_in": "r²SCAN", "starting_structure": "a calculated one from the Alexandria database"}, "values": {"mean_charges_e": {"Zr": 1.33, "W": -1.04, "Mn": -0.54}, "mean_basin_volumes_Å3": {"Zr": 14.7, "W": 21.1, "Mn": 15.3}}, "ground_state": {"method": "r²SCAN", "program": "our DFT code", "energy_above_hull_meV_per_atom": 84, "magnetic_order": "ferrimagnetic"}, "run_times": {"this_property": ["Our DFT code, r²SCAN single point with Bader charges (6 atoms, 1,024 k-points, spin-polarised): 62 s on 4 vCPUs (AMD EPYC)."]}}